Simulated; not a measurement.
{"formula": "CdUO4", "space_group": "R-3m", "property": "spin–orbit splittings at the band edges", "method": {"name": "r²SCAN with spin–orbit coupling", "program": "dft", "known_error": "In our tests on 11 semiconductors with no atom heavier than tellurium, r²SCAN's split-off energies were typically 5% under the measured ones (in Carrier and Wei, arXiv:cond-mat/0403409), while its gaps are usually too narrow, and its spin splittings have had only one test against measurement (Sakano et al., arXiv:1205.3005)."}, "notes": ["The bands, and so the gap, were made self-consistent with spin–orbit coupling, with no atom moved.", "The crystal has an inversion, which with time reversal keeps every level twofold, so no band's spins are split.", "Coordinates of k are in the reciprocal axes of the conventional cell.", "The remaining notes are on the crystal's structure and ground state.", "A real form can lie above another if it is made at high pressure or temperature. DFT can also misrank two forms, as r²SCAN puts rutile above anatase, and hcp Co above bcc.", "Where empty 5f levels set the gap, that in r²SCAN can be far narrower than a hybrid functional's, and we haven't tested it against measurement.", "With spin–orbit coupling a gap in r²SCAN is usually too narrow, so it needn't be nearer the real one than the gap without."], "caution": "The crystal's structure or ground state is in some doubt; see the notes after the results.", "structure": {"cell": {"a": 3.851, "c": 17.637}, "sites": [["Cd", "3a", 0, 0, 0], ["U", "3b", 0, 0, 0.5], ["O", "6c", 0, 0, 0.1378], ["O", "6c", 0, 0, 0.3872]], "relaxed_in": "r²SCAN", "starting_structure": "a measured one from the Crystallography Open Database"}, "values": {"r²SCAN_gap_without_the_coupling_eV": 2.26, "r²SCAN_gap_with_the_coupling_eV": 2.07, "valence_top_at": "near k = (0, 0.26, 0.38)", "conduction_bottom_at": "zone-boundary point k = (0, 0.5, 1)", "valence_spin_splitting_meV": 0, "valence_spin_splitting_coefficient_α_eV_Å": 0, "conduction_spin_splitting_meV": 0, "conduction_spin_splitting_coefficient_α_eV_Å": 0}, "ground_state": {"method": "r²SCAN", "program": "dft", "energy_above_hull_meV_per_atom": 17, "magnetic_order": "none"}, "notes_on_the_results": {"notes": ["Without the coupling, neither edge is a threefold level that lies clear of the other bands, so no split-off energy is given.", "The remaining notes are on the crystal's structure and ground state.", "The crystal lies 17 meV per atom above another structure of this formula, a measured one (COD 1539975) in space group Cmmm."]}, "run_times": {"this_property": ["r²SCAN+SOC single point with band energies (6 atoms, 108 k-points, with a search for the band edges over many further k-points): 6 s on 16 vCPUs (AMD EPYC)."]}}